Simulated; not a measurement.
{"formula": "CrAsO4", "space_group": "I4_1md", "property": "altermagnetism and spin splitting", "method": {"name": "r²SCAN+U (U = 1 eV on Cr)", "program": "dft", "known_error": "Its classing of a given order agreed with a second analysis for all 137 antiferromagnets in our tests, so it is as sure as the calculated order and structure."}, "notes": ["These values belong to the calculated collinear order, which may well not be the real one, and another order would have others.", "The remaining notes are on the crystal's structure and ground state.", "In our tests on oxides, the gap in r²SCAN with a U missed measured ones by 0.5 eV on average, and was about as often too wide as too narrow.", "r²SCAN+U can choose the wrong magnetic order, or give one to a crystal that really has none."], "caution": "The crystal's structure or ground state is in some doubt; see the notes after the results.", "structure": {"cell": {"a": 6.278, "c": 5.844}, "sites": [["Cr", "4a", 0, 0, 0], ["As", "4a", 0, 0, 0.4829], ["O", "8b", 0, 0.1903, 0.7266], ["O", "8b", 0, 0.1907, 0.2587]], "relaxed_in": "r²SCAN+U (U = 1 eV on Cr)", "starting_structure": "a calculated one from the Open Quantum Materials Database"}, "values": {"is_altermagnet": false, "largest_spin_moment_within_a_sphere_μB": 2.35, "best_other_order_less_best_altermagnet_meV_per_magnetic_atom": -1.0}, "ground_state": {"method": "r²SCAN+U", "program": "dft", "energy_above_hull_meV_per_atom": 26, "magnetic_order": "antiferromagnetic"}, "notes_on_the_results": {"notes": ["In the calculated order, spins are opposed in 3/4 of the Cr–Cr pairs at 3.46 Å. The real crystal's pattern can be another.", "It isn't an altermagnet, since a translation takes one spin's atoms to the other's, which makes the two spins' bands the same at every k-point. Of the orders that were searched, the best altermagnet lies 1 meV per Cr higher. That compares the best order of each sort on the structure and k-points of the search's rougher runs, and so leaves out what each gains by relaxing.", "The remaining notes are on the crystal's structure and ground state.", "The crystal lies 26 meV per atom above another structure of this formula, one from our own calculations in space group Pbcn.", "Another structure of this formula, one from the Materials Project in space group Imma, lies 9 meV per atom below the crystal."]}}